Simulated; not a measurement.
{"formula": "CH3N4NaO2", "space_group": "P2_1/c", "property": "large polarons", "method": {"name": "r²SCAN+rVV10, by Fröhlich's model and Feynman's solution of it, from the band masses, the Born charges and the vibrations at Γ, with the response to a field in r²SCAN", "program": "dft", "known_error": "In our tests on six simple semiconductors and halides, the electrons' coupling lay within 20% of the value that follows from measurements in five (listed by Devreese, arXiv:cond-mat/0004497) and was half of it in CuCl (whose measured phonon we took from memory), and holes, edges of d or f bands and compounds of Pb, Bi or Po weren't tested."}, "notes": ["Masses are in electron masses, at the polar phonons' energy from each band edge, and α is the Fröhlich coupling. The model leaves out short-range forces, which can trap a carrier whatever its α.", "Here k is in the reciprocal vectors of the cell that is given.", "The remaining notes are on the crystal's structure and ground state.", "The gap in r²SCAN+rVV10 is typically 20 to 30% too narrow, by our tests."], "caution": "Some of these results are doubtful; see the notes after them.", "values": {"electron_frohlich_coupling": null, "electron_polaron_binding_meV": null, "electron_polaron_mass_m_e": null, "hole_frohlich_coupling": 8.97, "hole_polaron_binding_meV": null, "hole_polaron_mass_m_e": null, "mean_longitudinal_polar_phonon_meV": 54}, "structure": {"cell": {"a": 3.433, "b": 15.153, "c": 8.569, "beta": 107.64}, "sites": [["Na", "4e", 0.1402, 0.0735, 0.3713], ["C", "4e", 0.0534, 0.6364, 0.8155], ["O", "4e", 0.2093, 0.581, 0.9263], ["O", "4e", 0.4753, 0.0487, 0.1744], ["N", "4e", 0.0975, 0.2364, 0.3163], ["N", "4e", 0.1268, 0.7251, 0.8225], ["N", "4e", 0.2243, 0.1224, 0.8333], ["N", "4e", 0.3043, 0.2013, 0.9068], ["H", "4e", 0.3264, 0.7392, 0.4176], ["H", "4e", 0.3611, 0.0718, 0.0644], ["H", "4e", 0.5333, 0.5137, 0.6586]], "relaxed_in": "r²SCAN+rVV10", "starting_structure": "a measured one from the Crystallography Open Database"}, "ground_state": {"method": "r²SCAN+rVV10", "program": "dft", "energy_above_hull_meV_per_atom": 175, "magnetic_order": "none"}, "notes_on_the_results": {"notes": ["ε∞ is 2.43 and ε₀ is 4.10, and 1/ε∞ − 1/ε₀, as a mean over directions, is 0.169. The longitudinal polar modes that screen most lie between 23 and 213 meV. One mean stands for them only roughly.", "Electrons, at Γ: by our interpolation, one of their bands is flat, or curves the other way, in some direction, so no mass is given, and the model isn't applied.", "Holes, at a point near k = (0.02, 0, 0.26): the conductivity mass is 7.6, and α uses ⟨√m⟩² = 9.4. Summed over the polar modes, α is 8.97, and with a mean phonon of 55 meV the length √(ħ/2mω) is 2.7 Å. The polaron is bound by 628 meV, and its mass is 900. With the band's anisotropy, the coupling adds to the polaron's mass, to first order, as α = 12.86 would in a round band. By direction and band, the masses run from about 3.0 to 49 or more, so one mass stands for them only roughly. The polaron's binding and mass count as no value, since so strongly coupled a carrier may well trap itself and hop, which a large polaron's model doesn't describe.", "Each band within 0.12 eV of an edge is calculated out to 0.4 Å⁻¹ from it, and interpolated smoothly between the calculated directions. The conductivity mass is from the carriers' mean squared speed in those bands, by Boltzmann's weights. Their kT is set to two fifths of the phonons' energy, so that a parabolic band's current would be carried at that energy.", "For the coupling and the range of masses, a band is taken as a parabola in each direction, which understates α and the polaron's mass where it flattens further out. Where it doesn't reach the phonons' energy, the parabola is fitted where it comes nearest to that, and is rough. In the coupling, a split-off band counts by its Boltzmann factor at 300 K, or is left out if it's over 0.04 eV away and flat in some direction. A polaron's mass is the conductivity mass times the factor that Feynman's whole solution gives for the ellipsoid that best fits its band.", "The lowest vibration at Γ, at 33 cm⁻¹, is too near zero to tell whether the crystal would distort.", "The remaining notes are on the crystal's structure and ground state.", "Its volume ends 5% smaller than in the measured structure from which it began."]}, "run_times": {"this_property": ["r²SCAN+rVV10 finite-difference Γ-point phonons with their ground state (44 atoms, 20 k-points): 10 min on 16 vCPUs (Intel Xeon).", "r²SCAN DFPT permittivity and Born charges with their ground state (44 atoms, 20 k-points, further k-points of its own for the field's response): 19 s on 16 vCPUs (Intel Xeon).", "r²SCAN+rVV10 single point with band energies, 5 runs (44 atoms, 20 k-points): from 6 s (bands at 16 k-points) to 40 s (bands at 196 k-points) on 16 vCPUs, summing to 98 s.", "Together these used 3.3 vCPU-hours."]}}